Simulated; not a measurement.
{"formula": "Cr5NiIr6", "space_group": "Immm", "property": "orbital make-up of the electronic states", "method": {"name": "r²SCAN, with Löwdin's projections of the states", "program": "our DFT code", "known_error": "In our tests on 61 crystals, our DFT code and VASP agreed within 0.05 eV on a centre and 1 point on a share nine times in ten, but another choice of orbitals often changes a share by 10 to 60% of itself, and typically moves a centre by 0.1 eV, or by 0.3 for an early metal's d and 0.7 for a metal's p."}, "notes": ["Our DFT code projects the states on free atoms' orbitals, made orthogonal by Löwdin's method, and our own script averages over energy, so counts and shares are approximate.", "A shell's centre is the mean energy of the middle 80% of its filled states, over all its element's atoms, and its marks are the means around their 10% and 90% points. Its count includes its share of the bonds, so a formally empty shell has one too.", "Energies are from the Fermi level, and states are counted down to −12 eV, or −17 for Cr 3d. A shell may have gaps between its marks, so its centre is a mean and needn't be a level. Weight in a distant band can pull a mark far out, and the centre too.", "Densities of states are of both spins, and are converged to about 5%, except beside narrow peaks and in dips. Those at the Fermi level are averaged over about 0.1 eV, so beside a steep edge they take in its tail.", "The rest of the states lies in shells that aren't named, such as most elements' outer s, or in no orbital, as between the atoms. Most metals' empty p shells aren't projected on, so their neighbours' counts and shares take in part of that weight.", "These states are calculated without spin–orbit coupling, which would split Ir 5d.", "The remaining notes are on the crystal's structure and ground state.", "r²SCAN puts the magnetic metals Cr, Fe and Co too low in energy beside many of their compounds, so one that has been made can seem unstable, most of all where that element is among its competing phases.", "r²SCAN can give a metal moments that are too large, or that the real one lacks, and can choose the wrong order.", "r²SCAN's large moments on Cr made several metals' volumes over 5% too large in our tests."], "values": {"filled_shells": {"Cr 3d": {"electrons_per_atom": 5.0, "centre_eV": -2.12, "lower_mark_eV": -5.0, "upper_mark_eV": -0.4}, "Ni 3d": {"electrons_per_atom": 8.7, "centre_eV": -2.22, "lower_mark_eV": -4.5, "upper_mark_eV": -0.7}, "Ir 5d": {"electrons_per_atom": 7.9, "centre_eV": -3.35, "lower_mark_eV": -5.6, "upper_mark_eV": -0.8}}, "states_at_the_fermi_level_per_eV_per_atom": 0.8, "mean_states_per_eV_per_atom_in_ranges_from_the_fermi_level": {"−1.5 to 0 eV": 1.32, "−0.3 to 0 eV": 0.99, "0 to 0.3 eV": 0.76, "0 to 1.5 eV": 0.64}, "shares_at_the_fermi_level_percent": {"Ir 5d": 42, "Cr 3d": 39, "Ni 3d": 8, "the rest": 11}, "states_at_the_fermi_level_per_eV_per_atom_of_its_element": {"Cr 3d": 0.76, "Ni 3d": 0.75, "Ir 5d": 0.68}}, "structure": {"cell": {"a": 3.82, "b": 7.346, "c": 11.445}, "sites": [["Cr", "2a", 0, 0, 0], ["Cr", "4i", 0, 0, 0.3317], ["Cr", "4j", 0.5, 0, 0.1626], ["Ni", "2d", 0.5, 0, 0.5], ["Ir", "4h", 0, 0.2419, 0.5], ["Ir", "8l", 0, 0.2554, 0.165]], "relaxed_in": "r²SCAN", "starting_structure": "a calculated one from the Alexandria database"}, "ground_state": {"method": "r²SCAN", "program": "our DFT code", "energy_above_hull_meV_per_atom": 14, "magnetic_order": "antiferromagnetic"}, "notes_on_the_results": {"notes": ["Within 1.5 eV of the Fermi level the density of states, per eV and atom and averaged over about 0.1 eV, is highest (1.70) at −0.80 eV. Within 1.5 eV of the Fermi level it is lowest (0.48) at the upper end of that range."]}, "run_times": {"this_property": ["Our DFT code, r²SCAN single point with density of states (24 atoms, 135 k-points, 918-point k-mesh for the density of states, spin-polarised): 95 s on 16 vCPUs (AMD EPYC)."]}}